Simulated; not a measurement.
{"formula": "Sc2IrSi2", "space_group": "C2/m", "property": "Mössbauer parameters", "of": {"nucleus": "193Ir"}, "method": {"name": "r²SCAN", "program": "dft", "known_error": "These runs use's own PAW data, which differ from the ground state's."}, "notes": ["Spin–orbit coupling is left out, which can move the gradients at and beside Ir. In our tests it moved some heavy elements' by next to nothing, and Bi's in Bi₂Se₃ by over half.", "The line was fitted to shifts from −2.26 to +0.26 mm/s, so one outside that range may be further off."], "caution": "The crystal's structure or ground state is in some doubt; see the notes after the results.", "structure": {"cell": {"a": 10.103, "b": 4.048, "c": 9.489, "beta": 118.55}, "sites": [["Sc", "4i", 0.0057, 0, 0.1781], ["Sc", "4i", 0.1817, 0, 0.6075], ["Ir", "4i", 0.2742, 0, 0.1296], ["Si", "4i", 0.3631, 0, 0.9316], ["Si", "4i", 0.4829, 0, 0.621]], "relaxed_in": "r²SCAN", "starting_structure": "a calculated one, made by putting other elements into a structure from the Materials Project or the Crystallography Open Database and relaxing it with the learned potential PET-OMat"}, "values": {"sites": {"Ir": {"isomer_shift_mm_per_s": 0.35, "quadrupole_splitting_mm_per_s": 2.1, "Vzz_1e21_V_per_m2": 12.8, "asymmetry": 0.62, "Vzz_axis": "along c"}}}, "ground_state": {"method": "r²SCAN", "program": "dft", "energy_above_hull_meV_per_atom": 42, "magnetic_order": "none"}, "notes_on_the_results": {"notes": ["The parameters are for atoms at rest. Velocities are for the γ ray of 73 keV. The splitting has the sign of eQVzz, for the ground level's tabulated quadrupole moment Q of +751 mb (Stone, IAEA, INDC(NDS)-0833, 2021).", "By Löwdin's projections in the DFT code, Ir's d orbitals hold 8.13 electrons, and dxy + dx²−y² − (dxz + dyz)/2 − dz² is +0.04, with z along the axis of Vzz. These counts move charge from anions to cations, so they compare only between sites with like neighbours, and to about 0.03 electron. A positive imbalance makes Vzz more positive, but uneven p orbitals, which aren't counted, often outweigh it.", "The isomer shift is against Ir metal, from the density at the nucleus by a straight line that is fitted to the measured shifts of 7 sites. So few sites make the known error itself unsure, and five of them are complex ions, which we calculated in salts of our own choice.", "The remaining notes are on the crystal's structure and ground state.", "Another structure of this formula, one from OQMD in space group P4/mbm, lies 30 meV per atom below the crystal."]}, "run_times": {"this_property": ["r²SCAN single point with electric field gradients (10 atoms, 2,400 k-points): 50 s on 16 vCPUs (Intel Xeon).", "r²SCAN single point with electric field gradients on a coarser k-mesh as a check (10 atoms, 1,323 k-points): 2.3 min on 4 vCPUs (Intel Xeon).", "r²SCAN single point (10 atoms, 540 k-points): 9 s on 16 vCPUs (AMD EPYC).", "Together these used 25 vCPU-minutes."]}}